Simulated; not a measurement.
{"formula": "ScCu2As2", "space_group": "P-3m1", "property": "Bader charges", "method": {"name": "r²SCAN, with Bader's analysis of the density", "program": "our DFT code", "known_error": "In our tests on over 100 crystals, our DFT code's and VASP's mean charges of an element differed by 0.01 e in the median, and by about 0.3 e at most, in perchlorates, where our DFT code's match a calculation with all the electrons."}, "notes": ["A Bader charge is not an oxidation state: in a salt it's usually smaller, and in an alloy it also counts how the atoms share the space.", "Our own script averages the atoms' charges, and gives any maximum of the density on a bond between two like atoms of a non-metal or metalloid to those atoms.", "Electrons between the atoms, as in an electride, count as an atom's unless the density has a maximum there."], "structure": {"cell": {"a": 3.95, "c": 6.331}, "sites": [["Sc", "1a", 0, 0, 0], ["Cu", "2d", "1/3", "2/3", 0.365], ["As", "2d", "1/3", "2/3", 0.7533]], "relaxed_in": "r²SCAN", "starting_structure": "a calculated one from the Alexandria database"}, "values": {"mean_charges_e": {"Sc": 1.64, "Cu": 0.23, "As": -1.05}, "mean_basin_volumes_Å3": {"Sc": 11.1, "Cu": 13.6, "As": 23.6}}, "ground_state": {"method": "r²SCAN", "program": "our DFT code", "energy_above_hull_meV_per_atom": 10, "magnetic_order": "none"}, "run_times": {"this_property": ["Our DFT code, r²SCAN single point with Bader charges (5 atoms, 1,352 k-points): 14 s on 4 vCPUs (AMD EPYC)."]}}